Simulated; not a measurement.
{"formula": "Y2Pd3GaAl4", "space_group": "P-4m2", "property": "orbital make-up of the electronic states", "method": {"name": "r²SCAN, with Löwdin's projections of the states", "program": "our DFT code", "known_error": "In our tests on 61 crystals, our DFT code and VASP agreed within 0.05 eV on a centre and 1 point on a share nine times in ten, but another choice of orbitals often changes a share by 10 to 60% of itself, and typically moves a centre by 0.1 eV, or by 0.3 for an early metal's d and 0.7 for a metal's p."}, "notes": ["Our DFT code projects the states on free atoms' orbitals, made orthogonal by Löwdin's method, and our own script averages over energy, so counts and shares are approximate.", "A shell's centre is the mean energy of the middle 80% of its filled states, over all its element's atoms, and its marks are the means around their 10% and 90% points. Its count includes its share of the bonds, so a formally empty shell has one too.", "Energies are from the Fermi level, and states are counted down to −12 eV, or −17 for Y 4d, Ga 4s, Ga 4p and Al 3p. A shell may have gaps between its marks, so its centre is a mean and needn't be a level. Weight in a distant band can pull a mark far out, and the centre too.", "Densities of states are of both spins, and are converged to about 5%, except beside narrow peaks and in dips. Those at the Fermi level are averaged over about 0.1 eV, so beside a steep edge they take in its tail.", "The rest of the states lies in shells that aren't named, such as most elements' outer s, or in no orbital, as between the atoms. Most metals' empty p shells aren't projected on, so their neighbours' counts and shares take in part of that weight.", "The d shell of Y is wide enough to take in part of the neighbours' states, so its weight in the filled states and at the Fermi level can be too high."], "structure": {"cell": {"a": 4.189, "c": 10.545}, "sites": [["Y", "2g", 0, 0.5, 0.251], ["Pd", "1a", 0, 0, 0], ["Pd", "2g", 0, 0.5, 0.6313], ["Ga", "1b", 0.5, 0.5, 0], ["Al", "1c", 0.5, 0.5, 0.5], ["Al", "1d", 0, 0, 0.5], ["Al", "2g", 0, 0.5, 0.8619]], "relaxed_in": "r²SCAN", "starting_structure": "a calculated one from the Alexandria database"}, "values": {"filled_shells": {"Y 4d": {"electrons_per_atom": 2.0, "centre_eV": -2.15, "lower_mark_eV": -5.9, "upper_mark_eV": -0.2}, "Pd 4d": {"electrons_per_atom": 9.3, "centre_eV": -3.79, "lower_mark_eV": -5.0, "upper_mark_eV": -2.4}, "Ga 4s": {"electrons_per_atom": 1.0, "centre_eV": -7.11, "lower_mark_eV": -9.2, "upper_mark_eV": -2.0}, "Ga 4p": {"electrons_per_atom": 2.4, "centre_eV": -3.37, "lower_mark_eV": -6.6, "upper_mark_eV": -0.7}, "Al 3p": {"electrons_per_atom": 2.2, "centre_eV": -2.96, "lower_mark_eV": -6.7, "upper_mark_eV": -0.4}}, "states_at_the_fermi_level_per_eV_per_atom": 0.55, "mean_states_per_eV_per_atom_in_ranges_from_the_fermi_level": {"−1.5 to 0 eV": 0.51, "−0.3 to 0 eV": 0.55, "0 to 0.3 eV": 0.47, "0 to 1.5 eV": 0.37}, "shares_at_the_fermi_level_percent": {"Al 3p": 39, "Y 4d": 35, "Pd 4d": 12, "Ga 4p": 4, "the rest": 9}, "states_at_the_fermi_level_per_eV_per_atom_of_its_element": {"Y 4d": 0.97, "Pd 4d": 0.23, "Ga 4s": 0.022, "Ga 4p": 0.24, "Al 3p": 0.53}}, "ground_state": {"method": "r²SCAN", "program": "our DFT code", "energy_above_hull_meV_per_atom": 72, "magnetic_order": "none"}, "notes_on_the_results": {"notes": ["Within 1.5 eV of the Fermi level the density of states, per eV and atom and averaged over about 0.1 eV, is highest (0.57) at −0.65 eV. Within 1.5 eV of the Fermi level it is lowest (0.23) at the upper end of that range."]}, "run_times": {"this_property": ["Our DFT code, r²SCAN single point with density of states (10 atoms, 324 k-points, 1,792-point k-mesh for the density of states): 22 s on 16 vCPUs (AMD EPYC)."]}}